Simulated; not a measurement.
{"series": "recombinative desorption, as the cover of the other sites changes (reaction: Cl* + H* → HCl(g); crystal: Si; face: (001)-2×1; at the two atoms of one dimer (Ge–Cl and Ge–H))", "what_changes": "the cover of the other sites", "about": "These values are gathered from the members' own records, and the series may have further members that aren't given here. A pair of members is compared in the methods that have both. The methods disagree on it if two put it in opposite orders, each by more than any stated margin, and it's otherwise too close to tell if one is within that margin. Signs are counted likewise. A percentage is null where the mean size is within the margin. Agreement between methods doesn't show that they're right.", "quantities": [{"quantity": "the barrier from the lowest earlier minimum on the surface to the saddle, in eV", "methods_and_checks": [{"for": ["Cl", "H"], "about": "Plane-wave PAW DFT on slabs in the DFT code, with no zero-point terms. A learned potential proposed the structures, r²SCAN+rVV10 converged them, and any other method is a single point on those. This sort of step missed our check against measurements. Against 6 measured barriers to the desorption of H₂ from Si, Ge and diamond, and of HCl and HBr from Ge, with zero-point terms added and the lowest of our mechanisms for each, r²SCAN+rVV10 was off by 0.33 eV on average (15% of their mean size), and too high in 4. On the same structures the error was 0.34 eV (15%) in HSE06-D3(BJ), 0.43 eV (19%) in rev-vdW-DF2, 0.49 eV (21%) in RPBE. Of 8 differences over 0.3 eV between those cases, r²SCAN+rVV10 had the right sign in 8, and was off by 0.63 eV (39%) on average. Most of the references rest on desorption peaks with an assumed prefactor, and are uncertain by about 15%. The largest misses, on diamond, are each for one mechanism. RPBE has no dispersion term, so can put a state that dispersion binds, as it does a large adsorbed molecule, far too high. The methods' agreement is therefore also counted without it. A value “on a cluster” is a hybrid's on the slab, corrected to the named method on a cluster that is cut from it, and so isn't independent of that hybrid's."}, {"for": ["none"], "about": "Plane-wave PAW DFT on slabs in the DFT code, with no zero-point terms. A learned potential proposed the structures, r²SCAN+rVV10 converged them, and any other method is a single point on those. This sort of step missed our check against measurements. Against 6 measured barriers to the desorption of H₂ from Si, Ge and diamond, and of HCl and HBr from Ge, with zero-point terms added and the lowest of our mechanisms for each, r²SCAN+rVV10 was off by 0.33 eV on average (15% of their mean size), and too high in 4. On the same structures the error was 0.34 eV (15%) in HSE06-D3(BJ), 0.43 eV (19%) in rev-vdW-DF2, 0.49 eV (21%) in RPBE. Of 8 differences over 0.3 eV between those cases, r²SCAN+rVV10 had the right sign in 8, and was off by 0.63 eV (39%) on average. Most of the references rest on desorption peaks with an assumed prefactor, and are uncertain by about 15%. The largest misses, on diamond, are each for one mechanism. RPBE has no dispersion term, so can put a state that dispersion binds, as it does a large adsorbed molecule, far too high. The methods' agreement is therefore also counted without it."}], "members": [{"member": "Cl", "r²SCAN+rVV10": 1.73, "CCSD(T) on a cluster": 1.89, "HSE06-D3(BJ)": 1.71, "rev-vdW-DF2": 1.47, "RPBE": 1.48, "ωB97M-V": 1.92}, {"member": "H", "note": "The path rises with no saddle."}, {"member": "none", "r²SCAN+rVV10": 1.66, "HSE06-D3(BJ)": 1.66, "rev-vdW-DF2": 1.43, "RPBE": 1.45}], "agreement": {"margin": 0.03, "all methods but CCSD(T) on a cluster and RPBE": {"on_each_member's_sign": {"agree": 2, "disagree": 0}, "on_each_pair's_order": {"agree": 1, "disagree": 0}}, "all methods": {"on_each_member's_sign": {"agree": 2, "disagree": 0}, "on_each_pair's_order": {"agree": 0, "disagree": 0, "too_close_to_tell": 1}}, "HSE06-D3(BJ) against r²SCAN+rVV10": {"on_each_member's_sign": {"agree": 2, "disagree": 0}, "on_each_pair's_order": {"agree": 1, "disagree": 0}, "mean_difference": -0.01, "mean_absolute_difference_as_percent_of_the_mean_size": 0.6, "mean_absolute_difference_in_changes_between_members_as_percent_of_their_mean_size": 28.6}, "rev-vdW-DF2 against r²SCAN+rVV10": {"on_each_member's_sign": {"agree": 2, "disagree": 0}, "on_each_pair's_order": {"agree": 1, "disagree": 0}, "mean_difference": -0.245, "mean_absolute_difference_as_percent_of_the_mean_size": 14.5, "mean_absolute_difference_in_changes_between_members_as_percent_of_their_mean_size": 42.9}, "RPBE against r²SCAN+rVV10": {"on_each_member's_sign": {"agree": 2, "disagree": 0}, "on_each_pair's_order": {"agree": 0, "disagree": 0, "too_close_to_tell": 1}, "mean_difference": -0.23, "mean_absolute_difference_as_percent_of_the_mean_size": 13.6, "mean_absolute_difference_in_changes_between_members_as_percent_of_their_mean_size": 57.1}}}, {"quantity": "the largest rise on the whole way from the reactants to the products, any desorption included, in eV", "methods_and_checks": [{"for": ["Cl", "H"], "about": "Plane-wave PAW DFT on slabs in the DFT code, with no zero-point terms. A learned potential proposed the structures, r²SCAN+rVV10 converged them, and any other method is a single point on those. This sort of step missed our check against measurements. Against 6 measured barriers to the desorption of H₂ from Si, Ge and diamond, and of HCl and HBr from Ge, with zero-point terms added and the lowest of our mechanisms for each, r²SCAN+rVV10 was off by 0.33 eV on average (15% of their mean size), and too high in 4. On the same structures the error was 0.34 eV (15%) in HSE06-D3(BJ), 0.43 eV (19%) in rev-vdW-DF2, 0.49 eV (21%) in RPBE. Of 8 differences over 0.3 eV between those cases, r²SCAN+rVV10 had the right sign in 8, and was off by 0.63 eV (39%) on average. Most of the references rest on desorption peaks with an assumed prefactor, and are uncertain by about 15%. The largest misses, on diamond, are each for one mechanism. RPBE has no dispersion term, so can put a state that dispersion binds, as it does a large adsorbed molecule, far too high. The methods' agreement is therefore also counted without it. A value “on a cluster” is a hybrid's on the slab, corrected to the named method on a cluster that is cut from it, and so isn't independent of that hybrid's."}, {"for": ["none"], "about": "Plane-wave PAW DFT on slabs in the DFT code, with no zero-point terms. A learned potential proposed the structures, r²SCAN+rVV10 converged them, and any other method is a single point on those. This sort of step missed our check against measurements. Against 6 measured barriers to the desorption of H₂ from Si, Ge and diamond, and of HCl and HBr from Ge, with zero-point terms added and the lowest of our mechanisms for each, r²SCAN+rVV10 was off by 0.33 eV on average (15% of their mean size), and too high in 4. On the same structures the error was 0.34 eV (15%) in HSE06-D3(BJ), 0.43 eV (19%) in rev-vdW-DF2, 0.49 eV (21%) in RPBE. Of 8 differences over 0.3 eV between those cases, r²SCAN+rVV10 had the right sign in 8, and was off by 0.63 eV (39%) on average. Most of the references rest on desorption peaks with an assumed prefactor, and are uncertain by about 15%. The largest misses, on diamond, are each for one mechanism. RPBE has no dispersion term, so can put a state that dispersion binds, as it does a large adsorbed molecule, far too high. The methods' agreement is therefore also counted without it."}], "members": [{"member": "Cl", "r²SCAN+rVV10": 2.11, "CCSD(T) on a cluster": 2.09, "HSE06-D3(BJ)": 2.07, "rev-vdW-DF2": 1.75, "RPBE": 1.48, "ωB97M-V": 2.17}, {"member": "H", "note": "No saddle was found.", "r²SCAN+rVV10": 2.21, "CCSD(T) on a cluster": 2.19, "HSE06-D3(BJ)": 2.19, "rev-vdW-DF2": 1.89, "RPBE": 1.57, "ωB97M-V": 2.3}, {"member": "none", "r²SCAN+rVV10": 1.98, "HSE06-D3(BJ)": 1.93, "rev-vdW-DF2": 1.66, "RPBE": 1.45}], "agreement": {"margin": 0.03, "all methods but CCSD(T) on a cluster and RPBE": {"on_each_member's_sign": {"agree": 3, "disagree": 0}, "on_each_pair's_order": {"agree": 3, "disagree": 0}}, "all methods": {"on_each_member's_sign": {"agree": 3, "disagree": 0}, "on_each_pair's_order": {"agree": 2, "disagree": 0, "too_close_to_tell": 1}}, "HSE06-D3(BJ) against r²SCAN+rVV10": {"on_each_member's_sign": {"agree": 3, "disagree": 0}, "on_each_pair's_order": {"agree": 3, "disagree": 0}, "mean_difference": -0.0367, "mean_absolute_difference_as_percent_of_the_mean_size": 1.7, "mean_absolute_difference_in_changes_between_members_as_percent_of_their_mean_size": 13.0}, "rev-vdW-DF2 against r²SCAN+rVV10": {"on_each_member's_sign": {"agree": 3, "disagree": 0}, "on_each_pair's_order": {"agree": 3, "disagree": 0}, "mean_difference": -0.333, "mean_absolute_difference_as_percent_of_the_mean_size": 15.9, "mean_absolute_difference_in_changes_between_members_as_percent_of_their_mean_size": 17.4}, "ωB97M-V against r²SCAN+rVV10": {"on_each_member's_sign": {"agree": 2, "disagree": 0}, "on_each_pair's_order": {"agree": 1, "disagree": 0}, "mean_difference": 0.075, "mean_absolute_difference_as_percent_of_the_mean_size": 3.5, "mean_absolute_difference_in_changes_between_members_as_percent_of_their_mean_size": 30.0}, "RPBE against r²SCAN+rVV10": {"on_each_member's_sign": {"agree": 3, "disagree": 0}, "on_each_pair's_order": {"agree": 2, "disagree": 0, "too_close_to_tell": 1}, "mean_difference": -0.6, "mean_absolute_difference_as_percent_of_the_mean_size": 28.6, "mean_absolute_difference_in_changes_between_members_as_percent_of_their_mean_size": 47.8}, "CCSD(T) on a cluster against r²SCAN+rVV10": {"on_each_member's_sign": {"agree": 2, "disagree": 0}, "on_each_pair's_order": {"agree": 1, "disagree": 0}, "mean_difference": -0.02, "mean_absolute_difference_as_percent_of_the_mean_size": 0.9, "mean_absolute_difference_in_changes_between_members_as_percent_of_their_mean_size": 0.0}}}, {"quantity": "the reaction energy, in eV", "methods_and_checks": [{"for": ["Cl", "H"], "about": "Plane-wave PAW DFT on slabs in the DFT code, with no zero-point terms. A learned potential proposed the structures, r²SCAN+rVV10 converged them, and any other method is a single point on those. This sort of step missed our check against measurements. Against 6 measured barriers to the desorption of H₂ from Si, Ge and diamond, and of HCl and HBr from Ge, with zero-point terms added and the lowest of our mechanisms for each, r²SCAN+rVV10 was off by 0.33 eV on average (15% of their mean size), and too high in 4. On the same structures the error was 0.34 eV (15%) in HSE06-D3(BJ), 0.43 eV (19%) in rev-vdW-DF2, 0.49 eV (21%) in RPBE. Of 8 differences over 0.3 eV between those cases, r²SCAN+rVV10 had the right sign in 8, and was off by 0.63 eV (39%) on average. Most of the references rest on desorption peaks with an assumed prefactor, and are uncertain by about 15%. The largest misses, on diamond, are each for one mechanism. RPBE has no dispersion term, so can put a state that dispersion binds, as it does a large adsorbed molecule, far too high. The methods' agreement is therefore also counted without it. A value “on a cluster” is a hybrid's on the slab, corrected to the named method on a cluster that is cut from it, and so isn't independent of that hybrid's."}, {"for": ["none"], "about": "Plane-wave PAW DFT on slabs in the DFT code, with no zero-point terms. A learned potential proposed the structures, r²SCAN+rVV10 converged them, and any other method is a single point on those. This sort of step missed our check against measurements. Against 6 measured barriers to the desorption of H₂ from Si, Ge and diamond, and of HCl and HBr from Ge, with zero-point terms added and the lowest of our mechanisms for each, r²SCAN+rVV10 was off by 0.33 eV on average (15% of their mean size), and too high in 4. On the same structures the error was 0.34 eV (15%) in HSE06-D3(BJ), 0.43 eV (19%) in rev-vdW-DF2, 0.49 eV (21%) in RPBE. Of 8 differences over 0.3 eV between those cases, r²SCAN+rVV10 had the right sign in 8, and was off by 0.63 eV (39%) on average. Most of the references rest on desorption peaks with an assumed prefactor, and are uncertain by about 15%. The largest misses, on diamond, are each for one mechanism. RPBE has no dispersion term, so can put a state that dispersion binds, as it does a large adsorbed molecule, far too high. The methods' agreement is therefore also counted without it."}], "members": [{"member": "Cl", "r²SCAN+rVV10": 2.11, "CCSD(T) on a cluster": 2.09, "HSE06-D3(BJ)": 2.07, "rev-vdW-DF2": 1.75, "RPBE": 1.35, "ωB97M-V": 2.17}, {"member": "H", "r²SCAN+rVV10": 2.21, "CCSD(T) on a cluster": 2.19, "HSE06-D3(BJ)": 2.19, "rev-vdW-DF2": 1.89, "RPBE": 1.57, "ωB97M-V": 2.3}, {"member": "none", "r²SCAN+rVV10": 1.98, "HSE06-D3(BJ)": 1.93, "rev-vdW-DF2": 1.66, "RPBE": 1.32}], "agreement": {"margin": 0.03, "all methods but CCSD(T) on a cluster and RPBE": {"on_each_member's_sign": {"agree": 3, "disagree": 0}, "on_each_pair's_order": {"agree": 3, "disagree": 0}}, "all methods": {"on_each_member's_sign": {"agree": 3, "disagree": 0}, "on_each_pair's_order": {"agree": 2, "disagree": 0, "too_close_to_tell": 1}}, "HSE06-D3(BJ) against r²SCAN+rVV10": {"on_each_member's_sign": {"agree": 3, "disagree": 0}, "on_each_pair's_order": {"agree": 3, "disagree": 0}, "mean_difference": -0.0367, "mean_absolute_difference_as_percent_of_the_mean_size": 1.7, "mean_absolute_difference_in_changes_between_members_as_percent_of_their_mean_size": 13.0}, "rev-vdW-DF2 against r²SCAN+rVV10": {"on_each_member's_sign": {"agree": 3, "disagree": 0}, "on_each_pair's_order": {"agree": 3, "disagree": 0}, "mean_difference": -0.333, "mean_absolute_difference_as_percent_of_the_mean_size": 15.9, "mean_absolute_difference_in_changes_between_members_as_percent_of_their_mean_size": 17.4}, "ωB97M-V against r²SCAN+rVV10": {"on_each_member's_sign": {"agree": 2, "disagree": 0}, "on_each_pair's_order": {"agree": 1, "disagree": 0}, "mean_difference": 0.075, "mean_absolute_difference_as_percent_of_the_mean_size": 3.5, "mean_absolute_difference_in_changes_between_members_as_percent_of_their_mean_size": 30.0}, "RPBE against r²SCAN+rVV10": {"on_each_member's_sign": {"agree": 3, "disagree": 0}, "on_each_pair's_order": {"agree": 2, "disagree": 0, "too_close_to_tell": 1}, "mean_difference": -0.687, "mean_absolute_difference_as_percent_of_the_mean_size": 32.7, "mean_absolute_difference_in_changes_between_members_as_percent_of_their_mean_size": 52.2}, "CCSD(T) on a cluster against r²SCAN+rVV10": {"on_each_member's_sign": {"agree": 2, "disagree": 0}, "on_each_pair's_order": {"agree": 1, "disagree": 0}, "mean_difference": -0.02, "mean_absolute_difference_as_percent_of_the_mean_size": 0.9, "mean_absolute_difference_in_changes_between_members_as_percent_of_their_mean_size": 0.0}}}]}